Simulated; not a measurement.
{"formula": "MnTaO4", "space_group": "P-1", "property": "band gap and magnetic moments under pressure", "method": {"name": "r²SCAN+U (U = 1.7 eV on Mn), from cells of slightly less and more volume with the shape and atoms relaxed, at 0 K", "program": "dft", "known_error": "In our tests of r²SCAN on nine mostly stiff crystals without moments, the gap's dE/d ln V was on average 1.0 eV from the measured one and its dE/dP 7 meV per GPa, though a soft crystal's error per GPa can be many times that, and those tests say nothing of a magnet's slopes."}, "notes": ["The slopes leave out spin–orbit coupling, which can change them.", "The remaining notes are on the crystal's structure and ground state.", "In our tests on oxides, the gap in r²SCAN with a U missed measured ones by 0.5 eV on average, and was about as often too wide as too narrow.", "r²SCAN+U can choose the wrong magnetic order, or give one to a crystal that really has none."], "structure": {"cell": {"a": 4.668, "b": 5.002, "c": 5.707, "alpha": 87.1, "beta": 85.89, "gamma": 88.27}, "sites": [["Mn", "2i", 0.0005, 0.2466, 0.3441], ["Ta", "2i", 0.4879, 0.2529, 0.8309], ["O", "2i", 0.2267, 0.9168, 0.388], ["O", "2i", 0.2323, 0.4354, 0.6327], ["O", "2i", 0.2748, 0.4205, 0.1206], ["O", "2i", 0.2801, 0.933, 0.8966]], "relaxed_in": "r²SCAN+U (U = 1.7 eV on Mn)", "starting_structure": "a calculated one from the Materials Project"}, "values": {"gap_slope_with_pressure_meV_per_GPa": -27.6, "gap_slope_with_log_volume_eV": 4.53, "least_direct_gap_slope_with_log_volume_eV": 4.57, "log_moment_slope_with_log_volume": 0.26, "hydrostatic_bulk_modulus_GPa": 164}, "ground_state": {"method": "r²SCAN+U", "program": "dft", "energy_above_hull_meV_per_atom": 0, "band_gap_eV": 1.35, "band_gap_with_spin_orbit_eV": 1.35, "magnetic_order": "antiferromagnetic"}, "notes_on_the_results": {"notes": ["With 2% less and more volume (steps of 0.02 in ln V), and the shape and atoms relaxed, in the same magnetic order, the pressure changes by +3.51 and −3.06 GPa, which is a bulk modulus of 164 GPa. Each 1% of volume changes a by 0.39%, b by 0.26% and c by 0.38%, and the angles too.", "The r²SCAN+U gap changes by −93 meV when squeezed and by +88 meV when stretched, so dE/d ln V is 4.53 eV and dE/dP is −27.6 meV per GPa.", "The least direct gap changes by −94 meV when squeezed and by +89 meV when stretched, so its dE/d ln V is 4.57 eV and its dE/dP is −27.8 meV per GPa.", "The integral of the spin density's size, which is 0.69 μB per atom, changes by −0.51% when squeezed and by +0.51% when stretched, so d ln m/d ln V is 0.26."]}, "run_times": {"this_property": ["r²SCAN+U relaxation in a fixed cell, 9 runs (24 atoms, 180 k-points, spin-polarised): from 34 s (1 step) to 1.7 min (6 steps) on 16 vCPUs (AMD EPYC), summing to 12 min.", "r²SCAN+U single point with band energies, 3 runs (24 atoms, 180 k-points, spin-polarised): from 38 s (bands at 70 k-points) to 40 s (bands at 69 k-points) on 16 vCPUs (AMD EPYC), summing to 2.0 min.", "Together these used 3.6 vCPU-hours."]}}